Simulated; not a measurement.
{"formula": "Ba2Lu(BO3)2Cl", "space_group": "P2_1/m", "property": "electric field gradients and quadrupole couplings", "method": {"name": "r²SCAN", "program": "dft", "known_error": "In our tests on 74 crystals, 83 quadrupole couplings of various elements lay typically 10% from the measured ones, and within 25% four times in five, though small ones can be far off."}, "notes": ["The gradients are for atoms at rest. Vzz is the tensor's principal value of largest size. A coupling is the size of eQVzz/h, for the isotope's tabulated quadrupole moment Q (Stone, IAEA, INDC(NDS)-0833, 2021). A site's number counts its element's sites in the structure's order.", "Spin–orbit coupling is left out, which can move the gradients at and beside Lu. In our tests it moved some heavy elements' by next to nothing, and Bi's in Bi₂Se₃ by over half.", "The remaining notes are on the crystal's structure and ground state.", "The gap in r²SCAN is typically 20 to 30% too narrow, by our tests."], "caution": "Some of these results are doubtful; see the notes after them.", "values": {"sites": {"Ba1": {"Vzz_1e21_V_per_m2": -13.7, "asymmetry": 0.97, "isotope": "137Ba", "quadrupole_coupling_size_MHz": 78.2, "highest_NQR_line_MHz": 44.8}, "Ba2": {"Vzz_1e21_V_per_m2": -14.5, "asymmetry": 0.63, "isotope": "137Ba", "quadrupole_coupling_size_MHz": 83.0, "highest_NQR_line_MHz": 44.1}, "Lu": {"Vzz_1e21_V_per_m2": 6.76, "asymmetry": 0.11, "isotope": "175Lu", "quadrupole_coupling_size_MHz": 570, "highest_NQR_line_MHz": 122}, "B1": {"Vzz_1e21_V_per_m2": 2.67, "asymmetry": 0.13, "isotope": "11B", "quadrupole_coupling_size_MHz": 2.62, "highest_NQR_line_MHz": 1.31}, "B2": {"Vzz_1e21_V_per_m2": 2.6, "asymmetry": 0.17, "isotope": "11B", "quadrupole_coupling_size_MHz": 2.55, "highest_NQR_line_MHz": 1.28}, "O1": {"Vzz_1e21_V_per_m2": -5.35, "asymmetry": 0.66, "isotope": "17O", "quadrupole_coupling_size_MHz": 3.31, "highest_NQR_line_MHz": 0.927}, "O2": {"Vzz_1e21_V_per_m2": -6.13, "asymmetry": 0.69, "isotope": "17O", "quadrupole_coupling_size_MHz": 3.79, "highest_NQR_line_MHz": 1.06}, "O3": {"Vzz_1e21_V_per_m2": -5.23, "asymmetry": 0.91, "isotope": "17O", "quadrupole_coupling_size_MHz": 3.24, "highest_NQR_line_MHz": 0.868}, "O4": {"Vzz_1e21_V_per_m2": -4.95, "asymmetry": 0.87, "isotope": "17O", "quadrupole_coupling_size_MHz": 3.06, "highest_NQR_line_MHz": 0.828}, "Cl": {"Vzz_1e21_V_per_m2": -1.3, "asymmetry": 0.79, "Vzz_axis": "towards a neighbouring O", "isotope": "35Cl", "quadrupole_coupling_size_MHz": 2.57, "highest_NQR_line_MHz": 1.41}}}, "structure": {"cell": {"a": 6.388, "b": 5.271, "c": 11.229, "beta": 96.27}, "sites": [["Ba", "2e", 0.0903, 0.25, 0.2036], ["Ba", "2e", 0.3445, 0.25, 0.5771], ["Lu", "2e", 0.3488, 0.25, 0.9151], ["B", "2e", 0.6223, 0.25, 0.2707], ["B", "2e", 0.7902, 0.25, 0.9292], ["O", "2e", 0.4769, 0.25, 0.3521], ["O", "2e", 0.9952, 0.25, 0.9094], ["O", "4f", 0.2933, 0.5259, 0.7669], ["O", "4f", 0.3265, 0.5299, 0.064], ["Cl", "2e", 0.8522, 0.25, 0.5874]], "relaxed_in": "r²SCAN", "starting_structure": "a calculated one from the Materials Project"}, "ground_state": {"method": "r²SCAN", "program": "dft", "energy_above_hull_meV_per_atom": 0, "magnetic_order": "none"}, "notes_on_the_results": {"notes": ["By Löwdin's projections, Cl's p orbital along the axis of Vzz holds 1.84 electrons, and the two across it 1.82 each on average. These counts move charge from anions to cations, so they compare only between sites with like neighbours, and to about 0.03 electron. In our tests an imbalance of under 0.2 electron followed the gradient poorly.", "Where the asymmetry is near 1, Vzz's sign and axis say little."]}, "run_times": {"this_property": ["r²SCAN single point with electric field gradients (24 atoms, 108 k-points): 7 s on 16 vCPUs (AMD EPYC).", "r²SCAN single point (24 atoms, 108 k-points): 20 s on 16 vCPUs (Intel Xeon).", "Together these used 7.2 vCPU-minutes."]}}